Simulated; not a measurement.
{"formula": "SrAuAl2", "space_group": "Cmcm", "property": "orbital make-up of the electronic states", "method": {"name": "r²SCAN, with Löwdin's projections of the states", "program": "our DFT code", "known_error": "In our tests on 61 crystals, our DFT code and VASP agreed within 0.05 eV on a centre and 1 point on a share nine times in ten, but another choice of orbitals often changes a share by 10 to 60% of itself, and typically moves a centre by 0.1 eV, or by 0.3 for an early metal's d and 0.7 for a metal's p."}, "notes": ["Our DFT code projects the states on free atoms' orbitals, made orthogonal by Löwdin's method, and our own script averages over energy, so counts and shares are approximate.", "A shell's centre is the mean energy of the middle 80% of its filled states, over all its element's atoms, and its marks are the means around their 10% and 90% points. Its count includes its share of the bonds, so a formally empty shell has one too.", "Energies are from the Fermi level, and states are counted down to −12 eV, or −17 for Al 3p. A shell may have gaps between its marks, so its centre is a mean and needn't be a level. Weight in a distant band can pull a mark far out, and the centre too.", "Densities of states are of both spins, and are converged to about 5%, except beside narrow peaks and in dips. Those at the Fermi level are averaged over about 0.1 eV, so beside a steep edge they take in its tail.", "The rest of the states lies in shells that aren't named, such as most elements' outer s, or in no orbital, as between the atoms. Most metals' empty p shells aren't projected on, so their neighbours' counts and shares take in part of that weight.", "The empty d shell of Sr is projected on for the shares, and not for the counts.", "The d shell of Sr is wide enough to take in part of the neighbours' states, so its weight at the Fermi level can be too high.", "These states are calculated without spin–orbit coupling, which would split Au 5d."], "caution": "The crystal's structure or ground state is in some doubt; see the notes after the results.", "values": {"filled_shells": {"Au 5d": {"electrons_per_atom": 9.6, "centre_eV": -5.24, "lower_mark_eV": -6.0, "upper_mark_eV": -4.1}, "Al 3p": {"electrons_per_atom": 2.5, "centre_eV": -2.46, "lower_mark_eV": -6.3, "upper_mark_eV": -0.3}}, "states_at_the_fermi_level_per_eV_per_atom": 0.54, "mean_states_per_eV_per_atom_in_ranges_from_the_fermi_level": {"−1.5 to 0 eV": 0.52, "−0.3 to 0 eV": 0.58, "0 to 0.3 eV": 0.45, "0 to 1.5 eV": 0.33}, "shares_at_the_fermi_level_percent": {"Al 3p": 57, "Sr 4d": 27, "Au 5d": 4, "the rest": 12}, "states_at_the_fermi_level_per_eV_per_atom_of_its_element": {"Sr 4d": 0.59, "Au 5d": 0.096, "Al 3p": 0.61}}, "structure": {"cell": {"a": 4.535, "b": 16.813, "c": 9.486}, "sites": [["Sr", "4a", 0, 0, 0], ["Sr", "4c", 0, 0.1971, 0.25], ["Au", "8f", 0, 0.3514, 0.513], ["Al", "4c", 0, 0.398, 0.25], ["Al", "4c", 0, 0.5619, 0.25], ["Al", "8f", 0, 0.1923, 0.6047]], "relaxed_in": "r²SCAN", "starting_structure": "a calculated one from the Alexandria database"}, "ground_state": {"method": "r²SCAN", "program": "our DFT code", "energy_above_hull_meV_per_atom": 66, "magnetic_order": "none"}, "notes_on_the_results": {"notes": ["Within 1.5 eV of the Fermi level the density of states, per eV and atom and averaged over about 0.1 eV, is highest (0.59) at −0.15 eV. It stays above half of that from −1.93 to +0.68 eV, which reaches beyond those 1.5 eV. Within 1.5 eV of the Fermi level it is lowest (0.23) at +1.05 eV.", "The remaining notes are on the crystal's structure and ground state.", "Another structure of this formula, one from Alexandria in space group Cmcm too but with its atoms arranged differently, lies 51 meV per atom below the crystal."]}, "run_times": {"this_property": ["Our DFT code, r²SCAN single point with density of states, 2 runs (16 atoms, 256 k-points, 1,575-point k-mesh for the density of states): 58 to 79 s each on 16 vCPUs.", "Of these, the runs added for the analysis of the shells (methods run: r²SCAN) used 15 vCPU-minutes.", "Of these, the runs added for the analysis of the Fermi level (methods run: r²SCAN) used 21 vCPU-minutes.", "A calculation may also rest on runs that weren't added for it."]}}